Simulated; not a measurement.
{"formula": "BaFe2P2", "space_group": "I4/mmm", "property": "Raman spectrum", "method": {"name": "harmonic modes at Γ, from force constants by displacements in r²SCAN", "program": "The DFT code, with our own scripts for the modes and their symmetries", "known_error": "In our tests on 8 metals, half of 23 measured Raman lines were met within 2.1%, but three were 13 to 15% off."}, "notes": ["Only a few kinds of bond are examined in naming a mode's motion, so it may also stretch others.", "The lines' areas aren't calculated.", "The magnetic order has less symmetry than the atoms, and the modes are averaged over its domains, so any splitting that it causes is left out.", "Scattering by magnons is left out.", "The k-points can move a metal's low modes far: in our tests a denser mesh raised one by half in one metal, and made a large imaginary one real in another.", "The remaining notes are on the crystal's structure and ground state.", "In square sheets of Fe in tetrahedra, r²SCAN gives moments that are too large, and often a gap. Real crystals with such sheets are mostly metals, with smaller moments or, as in FeSe and LiFeAs, no magnetic order.", "r²SCAN can give a metal moments that are too large, or that the real one lacks, and can choose the wrong order."], "caution": "Some of these results are doubtful; see the notes after them.", "values": {"lines_allowed_by_symmetry": 4, "strongest_line_cm-1": null, "strongest_line_percent_of_area": null, "strongest_line_efficiency_1e-9_per_cm_per_sr": null, "total_efficiency_1e-9_per_cm_per_sr": null, "lines": [{"frequency_cm-1": 169, "symmetry": "Eg", "kinetic_energy_and_motion": "Fe 63%, P 37%"}, {"frequency_cm-1": 217, "symmetry": "B1g", "kinetic_energy_and_motion": "Fe 100%"}, {"frequency_cm-1": 275, "symmetry": "A1g", "kinetic_energy_and_motion": "P 100%"}, {"frequency_cm-1": 348, "symmetry": "Eg", "kinetic_energy_and_motion": "P 63%, Fe 37%; stretches Fe–P"}], "optical_modes_by_where_symmetry_allows_them": {"Raman": "A1g + B1g + 2Eg", "infrared": "2A2u + 2Eu"}}, "structure": {"cell": {"a": 3.899, "c": 12.69}, "sites": [["Ba", "2a", 0, 0, 0], ["Fe", "4d", 0, 0.5, 0.25], ["P", "4e", 0, 0, 0.3472]], "relaxed_in": "r²SCAN", "starting_structure": "a measured one from the Crystallography Open Database"}, "ground_state": {"method": "r²SCAN", "program": "dft", "energy_above_hull_meV_per_atom": 0, "magnetic_order": "antiferromagnetic"}, "notes_on_the_results": {"notes": ["In frozen waves, with the same functional and other k-points, the mode nearest to the one at 169 cm⁻¹ lies at 196, so that frequency is doubtful.", "In r²SCAN the crystal has no gap, so any laser would be in resonance.", "A separate calculation of its harmonic spectrum, by frozen waves, found no imaginary mode at its own wavevectors.", "The remaining notes are on the crystal's structure and ground state.", "Its volume ends 5% larger than in the measured structure from which it began, which is beyond the usual error.", "In its magnetic order, a distortion strains the crystal by up to 1.8%, which is averaged out in the structure that is given."]}, "run_times": {"this_property": ["r²SCAN finite-difference Γ-point phonons with their ground state (10 atoms, 504 k-points, spin-polarised): 9.7 min on 16 vCPUs (AMD EPYC)."]}}